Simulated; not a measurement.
{"material": "amorphous SiO₂/largely crystalline HfO₂ with an oxide layer of 75% Zr and 25% Sc", "family": "dipole layers between amorphous silica and largely crystalline hafnia", "design": {"dopant": "Zr", "codopant": "Sc", "share": 25}, "added_cations_1e14_per_cm2": {"Sc": 1.81, "Zr": 5.44}, "method": "Learned potentials made this structure. NEP89 quenched the two films, and PET-MAD relaxed them, and then, with every mass set to 25 u, melted the middle of the stack at 5000 K, held it at 3200 K for 4.5 ps, cooled it to 1400 K in 9 ps and then to 100 K, and relaxed it. r²SCAN at 500 eV (PAW, Γ point, dipole correction) then relaxed it for up to 12 steps, towards 0.12 eV/Å. Atoms tagged 0 stayed where the potentials put them, and those tagged 2 moved as one body. The undoped stacks' and crystalline oxides' values were calculated beforehand in the DFT code, with the same PAW files. A threshold shift is the vacuum step of a blank, which is the same stack with a layer of HfO₂, less this stack's.", "check_against_measurements": "This method missed its check: for six elements, differences between mean shifts were 0.32 V off, where 0.25 was allowed and predicting no change gives 0.44. That supports a large change's direction, and not its size. The other quantities are unchecked. Measured with Sc alone, in other stacks: −0.05 V for a whole film of its oxide, with fixed charge taken out (Adachi et al., ECS Transactions 11(4), 157, 2007). No measured shift was compared for Zr.", "limits": "There is no silicon channel, gate metal or fixed charge, and the layer was put at the interface by hand. The potentials have no explicit long-range electrostatics. PET-MAD's energies favour large dipoles more than r²SCAN's do, so it probably exaggerates differences between layers. The slab's free faces can set its gap. The melt's height is fixed by an assumed volume for each oxide, which the added thickness mostly repeats.", "note": "This is one small glass. Its step scatters from glass to glass by 0.6 to 1.2 V, depending on the layer, so only the mean of many is a prediction. A state's shares are as the DFT code divides it among the atoms, and another division would give other shares.", "zero_of_the_shifts": "The blank only adds HfO₂ to HfO₂, which should shift nothing, yet its vacuum step lies 0.26 ± 0.05 V from that of the stack with no layer, for an unknown cause. So the zero of these shifts is unsure by about that much, and those from the blank were mostly more negative than the measured ones. This layer's mean shift is negative from the blank and positive from the stack with no layer, so the calculation doesn't show which way it moves a threshold.", "threshold_shift_of_all_cells_V": {"mean": -0.095, "standard_error": 0.066, "cells": 127, "mean_from_the_stack_with_no_layer": 0.167}, "r2SCAN": {"vacuum_step_hafnia_less_silica_eV": -1.155, "slab_gap_eV": 3.824, "highest_filled_state_shares": {"O": 0.95, "Si": 0.0, "Hf": 0.05, "Sc": 0.0, "Zr": 0.0}, "lowest_empty_state_shares": {"O": 0.32, "Si": 0.01, "Hf": 0.05, "Sc": 0.3, "Zr": 0.33}, "threshold_shift_V": -0.463, "largest_force_left_eV_per_angstrom": 0.119, "dopants": {"Sc": {"effective_coordination_number": 4.3, "oxygen_bond_angstrom": 2.068, "share_of_its_oxygens_on_Si": 0.62, "share_of_its_oxygens_on_Hf": 0.5}, "Zr": {"effective_coordination_number": 4.71, "oxygen_bond_angstrom": 2.043, "share_of_its_oxygens_on_Si": 0.54, "share_of_its_oxygens_on_Hf": 0.46}}, "Si_O_Si_bridges": 37, "oxygens_on_one_Si": 22, "O_O_bonds": 0}, "structure_from_the_learned_potentials": {"cell_angstrom": [10.5, 10.5, 29.0], "elements": "O O O O Si O Si O O O O O Si O O Si Si Si O Si Si O O O Si O Si O O Si O O O Si O O O O O Si Si O O Si O O O O O Si Si O O O O O O Si Si O Si O O O Si Si O O Si O O Si O O Hf Hf O O O O O O O O O Hf Hf O Hf O Hf Hf Hf Hf O O Hf O Hf O O O O O O O O Hf Hf O Hf Hf Hf O O O Hf O O O O O O Hf O Hf O O O O O O Hf Hf O O O Hf O O O O Hf Hf O O Sc O O O O O O Zr Zr Zr Zr O Zr O O O Sc Zr O O O", "tags": "10110000110111101011100100001110110111110001000101110100000011100101001011211212112221121211122221221211121222221122222121121111121221211112221211111111111111111111111", "positions_angstrom": [[4.531, 8.313, 9.757], [8.443, 6.073, 7.818], [6.434, 3.173, 10.87], [5.113, 9.476, 11.914], [9.724, 2.888, 8.299], [2.887, 0.908, 8.004], [4.263, 3.494, 6.972], [10.034, 6.24, 5.808], [0.794, 9.407, 10.074], [7.72, 1.12, 15.265], [4.219, 4.968, 6.305], [9.827, 6.696, 10.266], [3.525, 1.746, 9.214], [6.352, 5.056, 12.481], [0.888, 6.434, 12.343], [7.697, 0.242, 5.829], [2.275, 2.541, 11.831], [8.454, 5.959, 6.185], [9.593, 0.404, 18.088], [2.171, 5.568, 11.937], [0.464, 6.289, 16.108], [3.634, 6.554, 8.167], [2.22, 6.694, 6.002], [9.01, 1.165, 12.667], [1.938, 1.7, 6.917], [7.77, 4.581, 5.595], [6.352, 8.117, 6.089], [4.83, 7.526, 5.944], [7.859, 5.179, 10.186], [5.152, 9.702, 10.319], [7.856, 3.268, 13.772], [3.028, 2.708, 6.216], [8.899, 8.833, 8.986], [9.083, 5.635, 9.262], [8.655, 2.882, 7.112], [9.069, 2.009, 9.552], [4.659, 7.963, 13.932], [3.78, 2.755, 12.437], [2.42, 2.098, 10.286], [8.69, 1.88, 14.101], [7.491, 9.409, 8.472], [9.236, 10.458, 5.386], [0.541, 7.594, 7.903], [0.609, 9.183, 15.988], [6.641, 9.567, 5.357], [3.904, 3.24, 8.564], [10.012, 4.357, 8.934], [6.74, 9.912, 9.86], [6.643, 8.289, 7.672], [4.112, 6.716, 9.694], [6.472, 4.844, 10.861], [2.527, 8.875, 12.346], [7.672, 0.173, 7.463], [1.326, 10.18, 14.909], [0.144, 10.117, 7.67], [0.609, 8.67, 5.502], [5.844, 3.1, 6.801], [0.024, 8.908, 8.751], [0.727, 7.261, 6.303], [7.322, 1.73, 5.277], [9.949, 7.013, 11.896], [1.628, 4.038, 11.772], [5.35, 5.714, 10.07], [1.306, 0.767, 5.745], [0.179, 10.134, 6.04], [3.962, 9.082, 13.015], [0.671, 2.4, 7.718], [8.836, 6.253, 12.785], [3.73, 6.478, 6.569], [7.495, 7.1, 5.543], [4.565, 0.656, 9.868], [7.357, 3.101, 6.183], [3.949, 10.418, 13.949], [1.407, 9.524, 17.417], [7.281, 7.17, 23.295], [0.455, 0.097, 19.479], [2.499, 6.843, 18.625], [8.429, 1.92, 23.723], [3.696, 8.944, 16.353], [8.755, 3.671, 21.91], [9.923, 8.586, 12.278], [7.637, 4.055, 16.641], [3.179, 5.416, 23.72], [0.781, 3.667, 21.717], [0.742, 8.919, 23.675], [3.344, 8.754, 18.406], [3.095, 0.258, 15.796], [8.43, 8.918, 23.723], [3.475, 2.169, 18.65], [6.03, 3.672, 21.71], [8.07, 10.158, 17.129], [3.467, 4.606, 14.816], [0.712, 7.295, 19.596], [7.281, 3.67, 23.296], [3.185, 8.923, 23.719], [5.989, 8.921, 23.664], [4.621, 8.922, 22.19], [7.72, 6.156, 18.888], [9.873, 8.92, 22.201], [3.184, 1.92, 23.719], [4.133, 0.209, 18.253], [3.5, 3.67, 21.902], [1.53, 5.057, 15.918], [5.064, 7.381, 17.962], [4.818, 8.918, 20.028], [3.505, 7.17, 21.91], [7.153, 9.19, 18.797], [4.62, 1.922, 22.189], [7.284, 0.169, 23.296], [0.74, 1.921, 23.678], [9.872, 1.921, 22.202], [2.034, 3.668, 23.3], [5.836, 0.182, 19.502], [9.506, 9.224, 16.061], [8.753, 7.173, 21.905], [5.984, 5.421, 23.667], [2.034, 7.17, 23.3], [6.031, 7.168, 21.708], [0.783, 7.173, 21.716], [1.408, 1.323, 12.43], [3.504, 0.173, 21.903], [4.956, 5.706, 19.934], [5.329, 3.745, 14.788], [2.039, 0.17, 23.301], [6.776, 1.212, 17.939], [6.3, 7.304, 19.586], [2.444, 2.932, 14.802], [4.971, 1.226, 15.729], [4.851, 1.878, 20.074], [0.736, 5.424, 23.668], [9.958, 8.817, 20.028], [8.427, 5.423, 23.719], [4.618, 5.42, 22.192], [3.932, 5.438, 18.264], [5.988, 1.923, 23.663], [10.335, 5.383, 19.989], [9.978, 1.924, 20.142], [0.691, 3.451, 19.67], [10.487, 6.61, 17.664], [8.757, 0.17, 21.91], [0.783, 0.169, 21.72], [6.032, 0.169, 21.71], [5.285, 7.615, 15.802], [9.868, 5.423, 22.195], [10.018, 2.291, 14.925], [4.095, 5.876, 16.235], [7.869, 1.536, 11.025], [1.868, 1.661, 19.662], [9.534, 5.609, 15.627], [6.546, 9.232, 15.87], [3.213, 5.573, 13.173], [1.006, 7.649, 15.481], [2.213, 1.713, 17.01], [0.889, 9.914, 12.006], [8.904, 5.131, 17.72], [6.211, 2.662, 16.547], [7.867, 5.315, 14.189], [6.414, 1.193, 12.748], [5.671, 3.002, 12.88], [1.944, 9.04, 19.802], [10.339, 3.642, 17.801], [2.528, 4.051, 18.876], [6.016, 0.084, 14.441], [0.921, 2.981, 16.055], [2.889, 6.264, 10.65], [6.783, 6.453, 15.261], [4.758, 3.526, 17.642]]}, "structure_after_r2SCAN": {"cell_angstrom": [10.5, 10.5, 29.0], "elements": "O O O O Si O Si O O O O O Si O O Si Si Si O Si Si O O O Si O Si O O Si O O O Si O O O O O Si Si O O Si O O O O O Si Si O O O O O O Si Si O Si O O O Si Si O O Si O O Si O O Hf Hf O O O O O O O O O Hf Hf O Hf O Hf Hf Hf Hf O O Hf O Hf O O O O O O O O Hf Hf O Hf Hf Hf O O O Hf O O O O O O Hf O Hf O O O O O O Hf Hf O O O Hf O O O O Hf Hf O O Sc O O O O O O Zr Zr Zr Zr O Zr O O O Sc Zr O O O", "tags": "10110000110111101011100100001110110111110001000101110100000011100101001011211212112221121211122221221211121222221122222121121111121221211112221211111111111111111111111", "positions_angstrom": [[4.446, 8.395, 9.703], [8.443, 6.073, 7.818], [6.301, 3.236, 10.72], [5.089, 9.451, 11.877], [9.724, 2.888, 8.299], [2.887, 0.908, 8.004], [4.263, 3.494, 6.972], [10.034, 6.24, 5.808], [0.715, 9.438, 10.095], [7.584, 1.134, 15.049], [4.219, 4.968, 6.305], [9.791, 6.705, 10.252], [3.503, 1.761, 9.209], [6.242, 5.089, 12.378], [0.802, 6.464, 12.33], [7.697, 0.242, 5.829], [2.147, 2.593, 11.741], [8.454, 5.959, 6.185], [9.415, 0.483, 17.799], [2.063, 5.612, 11.845], [0.313, 6.316, 15.846], [3.634, 6.554, 8.167], [2.22, 6.694, 6.002], [8.926, 1.066, 12.526], [1.938, 1.7, 6.917], [7.77, 4.581, 5.595], [6.352, 8.117, 6.089], [4.83, 7.526, 5.944], [7.828, 5.17, 10.145], [5.127, 9.738, 10.292], [7.759, 3.236, 13.492], [3.028, 2.708, 6.216], [8.89, 8.825, 8.972], [9.074, 5.63, 9.255], [8.655, 2.882, 7.112], [9.056, 2.008, 9.528], [4.441, 7.9, 13.767], [3.648, 2.807, 12.364], [2.348, 2.092, 10.226], [8.576, 1.87, 13.904], [7.491, 9.409, 8.472], [9.236, 10.458, 5.386], [0.541, 7.594, 7.903], [0.425, 9.202, 15.726], [6.641, 9.567, 5.357], [3.904, 3.24, 8.564], [10.012, 4.357, 8.934], [6.718, 9.93, 9.84], [6.643, 8.289, 7.672], [4.055, 6.794, 9.679], [6.408, 4.899, 10.764], [2.409, 8.915, 12.167], [7.672, 0.173, 7.463], [1.167, 10.196, 14.649], [0.144, 10.117, 7.67], [0.609, 8.67, 5.502], [5.844, 3.1, 6.801], [0.024, 8.908, 8.751], [0.727, 7.261, 6.303], [7.322, 1.73, 5.277], [9.852, 7.026, 11.885], [1.512, 4.092, 11.624], [5.321, 5.834, 10.025], [1.306, 0.767, 5.745], [0.179, 10.134, 6.04], [3.823, 9.062, 12.867], [0.671, 2.4, 7.718], [8.723, 6.235, 12.718], [3.73, 6.478, 6.569], [7.495, 7.1, 5.543], [4.561, 0.708, 9.885], [7.357, 3.101, 6.183], [3.816, 10.426, 13.753], [1.172, 9.496, 17.183], [7.048, 7.265, 23.018], [0.256, 0.194, 19.212], [2.29, 6.92, 18.399], [8.196, 2.015, 23.446], [3.501, 9.034, 16.11], [8.522, 3.766, 21.633], [9.792, 8.598, 12.263], [7.499, 4.106, 16.321], [2.946, 5.512, 23.444], [0.548, 3.762, 21.44], [0.509, 9.014, 23.399], [3.129, 8.832, 18.152], [2.958, 0.362, 15.555], [8.197, 9.013, 23.446], [3.237, 2.229, 18.41], [5.796, 3.767, 21.433], [7.896, 10.217, 16.869], [3.379, 4.582, 14.668], [0.496, 7.402, 19.32], [7.048, 3.765, 23.02], [2.952, 9.019, 23.442], [5.755, 9.016, 23.387], [4.388, 9.017, 21.913], [7.472, 6.255, 18.565], [9.639, 9.016, 21.924], [2.951, 2.016, 23.442], [3.943, 0.3, 17.953], [3.267, 3.765, 21.625], [1.392, 5.091, 15.692], [4.833, 7.47, 17.734], [4.6, 9.02, 19.761], [3.272, 7.266, 21.633], [6.94, 9.258, 18.532], [4.387, 2.017, 21.912], [7.051, 0.264, 23.019], [0.507, 2.017, 23.401], [9.639, 2.016, 21.925], [1.801, 3.764, 23.023], [5.632, 0.269, 19.23], [9.32, 9.261, 15.788], [8.52, 7.268, 21.628], [5.751, 5.516, 23.39], [1.801, 7.265, 23.024], [5.798, 7.264, 21.431], [0.55, 7.268, 21.439], [1.258, 1.414, 12.361], [3.271, 0.268, 21.626], [4.74, 5.781, 19.677], [5.292, 3.85, 14.589], [1.806, 0.265, 23.024], [6.604, 1.281, 17.699], [6.084, 7.397, 19.329], [2.37, 2.897, 14.724], [4.843, 1.316, 15.438], [4.635, 1.953, 19.8], [0.503, 5.52, 23.391], [9.743, 8.922, 19.747], [8.193, 5.518, 23.442], [4.385, 5.515, 21.915], [3.702, 5.508, 18.028], [5.755, 2.018, 23.386], [10.085, 5.477, 19.707], [9.745, 2.016, 19.858], [0.467, 3.539, 19.413], [10.31, 6.668, 17.392], [8.524, 0.265, 21.633], [0.55, 0.264, 21.444], [5.799, 0.264, 21.433], [5.121, 7.662, 15.611], [9.635, 5.518, 21.918], [9.895, 2.308, 14.716], [3.933, 5.93, 16.029], [7.78, 1.548, 10.92], [1.661, 1.768, 19.472], [9.399, 5.603, 15.395], [6.353, 9.295, 15.633], [3.129, 5.559, 13.051], [0.825, 7.678, 15.202], [1.931, 1.684, 16.84], [0.735, 9.969, 12.042], [8.715, 5.224, 17.461], [6.044, 2.726, 16.34], [7.664, 5.293, 14.074], [6.307, 1.224, 12.51], [5.565, 3.029, 12.697], [1.74, 9.139, 19.559], [10.125, 3.71, 17.554], [2.294, 4.121, 18.587], [5.891, 0.102, 14.179], [0.746, 3.033, 15.871], [2.807, 6.337, 10.593], [6.666, 6.526, 15.156], [4.525, 3.574, 17.363]]}, "run_times": ["melt and quench of 2 cells with the learned potential PET-MAD, 64 runs (167 atoms): 2,352 to 5,204 s each on 4 vCPUs (AMD EPYC, Intel Xeon).", "r²SCAN relaxation, 128 runs (167 atoms): 99 to 1,208 s each on 16 vCPUs (AMD EPYC, Intel Xeon).", "HSE06 single point, 4 runs (167 atoms): 460 to 646 s each on 16 vCPUs (AMD EPYC)."]}